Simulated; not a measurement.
{"formula": "ScPd2Al3", "space_group": "P6/mmm", "property": "orbital make-up of the electronic states", "method": {"name": "r²SCAN, with Löwdin's projections of the states", "program": "our DFT code", "known_error": "In our tests on 61 crystals, our DFT code and VASP agreed within 0.05 eV on a centre and 1 point on a share nine times in ten, but another choice of orbitals often changes a share by 10 to 60% of itself, and typically moves a centre by 0.1 eV, or by 0.3 for an early metal's d and 0.7 for a metal's p."}, "notes": ["Our DFT code projects the states on free atoms' orbitals, made orthogonal by Löwdin's method, and our own script averages over energy, so counts and shares are approximate.", "A shell's centre is the mean energy of the middle 80% of its filled states, over all its element's atoms, and its marks are the means around their 10% and 90% points. Its count includes its share of the bonds, so a formally empty shell has one too.", "Energies are from the Fermi level, and states are counted down to −12 eV, or −17 for Sc 3d and Al 3p. A shell may have gaps between its marks, so its centre is a mean and needn't be a level. Weight in a distant band can pull a mark far out, and the centre too.", "Densities of states are of both spins, and are converged to about 5%, except beside narrow peaks and in dips. Those at the Fermi level are averaged over about 0.1 eV, so beside a steep edge they take in its tail.", "The rest of the states lies in shells that aren't named, such as most elements' outer s, or in no orbital, as between the atoms. Most metals' empty p shells aren't projected on, so their neighbours' counts and shares take in part of that weight.", "The d shell of Sc is wide enough to take in part of the neighbours' states, so its weight in the filled states and at the Fermi level can be too high."], "values": {"filled_shells": {"Sc 3d": {"electrons_per_atom": 1.7, "centre_eV": -1.74, "lower_mark_eV": -5.2, "upper_mark_eV": -0.2}, "Pd 4d": {"electrons_per_atom": 9.3, "centre_eV": -3.97, "lower_mark_eV": -5.4, "upper_mark_eV": -2.2}, "Al 3p": {"electrons_per_atom": 2.4, "centre_eV": -3.56, "lower_mark_eV": -7.6, "upper_mark_eV": -0.6}}, "states_at_the_fermi_level_per_eV_per_atom": 0.38, "mean_states_per_eV_per_atom_in_ranges_from_the_fermi_level": {"−1.5 to 0 eV": 0.48, "−0.3 to 0 eV": 0.42, "0 to 0.3 eV": 0.36, "0 to 1.5 eV": 0.34}, "shares_at_the_fermi_level_percent": {"Al 3p": 43, "Sc 3d": 30, "Pd 4d": 18, "the rest": 8}, "states_at_the_fermi_level_per_eV_per_atom_of_its_element": {"Sc 3d": 0.69, "Pd 4d": 0.21, "Al 3p": 0.33}}, "structure": {"cell": {"a": 5.246, "c": 4.177}, "sites": [["Sc", "1a", 0, 0, 0], ["Pd", "2c", "1/3", "2/3", 0], ["Al", "3g", 0.5, 0, 0.5]], "relaxed_in": "r²SCAN", "starting_structure": "a calculated one from the Alexandria database"}, "ground_state": {"method": "r²SCAN", "program": "our DFT code", "energy_above_hull_meV_per_atom": 47, "magnetic_order": "none"}, "notes_on_the_results": {"notes": ["Within 1.5 eV of the Fermi level the density of states, per eV and atom and averaged over about 0.1 eV, is highest (0.60) at the upper end of that range. Within 1.5 eV of the Fermi level it is lowest (0.25) at +0.70 eV."]}, "run_times": {"this_property": ["Our DFT code, r²SCAN single point with density of states (6 atoms, 576 k-points, 3,600-point k-mesh for the density of states): 21 s on 4 vCPUs (AMD EPYC)."]}}